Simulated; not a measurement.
{"formula": "BaRh5P2", "space_group": "Immm", "property": "orbital make-up of the electronic states", "method": {"name": "r²SCAN, with Löwdin's projections of the states", "program": "our DFT code", "known_error": "In our tests on 61 crystals, our DFT code and VASP agreed within 0.05 eV on a centre and 1 point on a share nine times in ten, but another choice of orbitals often changes a share by 10 to 60% of itself, and typically moves a centre by 0.1 eV, or by 0.3 for an early metal's d and 0.7 for a metal's p."}, "notes": ["Our DFT code projects the states on free atoms' orbitals, made orthogonal by Löwdin's method, and our own script averages over energy, so counts and shares are approximate.", "A shell's centre is the mean energy of the middle 80% of its filled states, over all its element's atoms, and its marks are the means around their 10% and 90% points. Its count includes its share of the bonds, so a formally empty shell has one too.", "Energies are from the Fermi level, and states are counted down to −12 eV, or −17 for Ba 5p and P 3p. A shell may have gaps between its marks, so its centre is a mean and needn't be a level. Weight in a distant band can pull a mark far out, and the centre too.", "Densities of states are of both spins, and are converged to about 5%, except beside narrow peaks and in dips. Those at the Fermi level are averaged over about 0.1 eV, so beside a steep edge they take in its tail.", "The rest of the states lies in shells that aren't named, such as most elements' outer s, or in no orbital, as between the atoms. Most metals' empty p shells aren't projected on, so their neighbours' counts and shares take in part of that weight.", "The empty d shell of Ba is projected on for the shares, and not for the counts.", "The d shell of Ba is wide enough to take in part of the neighbours' states, so its weight at the Fermi level can be too high.", "These states are calculated without spin–orbit coupling, which would split Ba 5p."], "values": {"filled_shells": {"Ba 5p": {"electrons_per_atom": 5.9, "centre_eV": -12.95, "lower_mark_eV": -13.6, "upper_mark_eV": -11.0}, "Rh 4d": {"electrons_per_atom": 8.3, "centre_eV": -2.51, "lower_mark_eV": -5.2, "upper_mark_eV": -0.8}, "P 3p": {"electrons_per_atom": 3.4, "centre_eV": -5.27, "lower_mark_eV": -6.6, "upper_mark_eV": -1.9}}, "states_at_the_fermi_level_per_eV_per_atom": 0.35, "mean_states_per_eV_per_atom_in_ranges_from_the_fermi_level": {"−1.5 to 0 eV": 1.13, "−0.3 to 0 eV": 0.45, "0 to 0.3 eV": 0.42, "0 to 1.5 eV": 0.48}, "shares_at_the_fermi_level_percent": {"Rh 4d": 74, "P 3p": 12, "Ba 5d": 4, "the rest": 10}, "states_at_the_fermi_level_per_eV_per_atom_of_its_element": {"Ba 5d": 0.11, "Rh 4d": 0.42, "P 3p": 0.17}}, "structure": {"cell": {"a": 3.897, "b": 6.769, "c": 9.943}, "sites": [["Ba", "2a", 0, 0, 0], ["Rh", "2d", 0.5, 0, 0.5], ["Rh", "8l", 0, 0.1961, 0.34], ["P", "4j", 0.5, 0, 0.2721]], "relaxed_in": "r²SCAN", "starting_structure": "a calculated one from the Alexandria database"}, "ground_state": {"method": "r²SCAN", "program": "our DFT code", "energy_above_hull_meV_per_atom": 15, "magnetic_order": "none"}, "notes_on_the_results": {"notes": ["Within 1.5 eV of the Fermi level the density of states, per eV and atom and averaged over about 0.1 eV, is highest (1.60) at −0.80 eV. Within 1.5 eV of the Fermi level it is lowest (0.35) at −0.05 eV."]}, "run_times": {"this_property": ["Our DFT code, r²SCAN single point with density of states, 2 runs (8 atoms, 11×11×11 k-mesh, 19×19×19 k-mesh for the density of states): 45 to 60 s each on 16 vCPUs (AMD EPYC).", "Of these, the runs added for the analysis of the shells (methods run: r²SCAN) used 16 vCPU-minutes.", "Of these, the runs added for the analysis of the Fermi level (methods run: r²SCAN) used 12 vCPU-minutes.", "A calculation may also rest on runs that weren't added for it."]}}